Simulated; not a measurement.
{"formula": "Au2Se", "space_group": "P4/nmm", "property": "plasma frequency and Fermi velocity", "method": {"name": "r²SCAN+rVV10", "program": "The DFT code and BoltzTraP2 26.3.1", "known_error": "In our tests on 28 metals, its plasma frequencies missed the measured ones by 13% in the median and were mostly too high, most of all in the magnets Fe and FeSn, at 1.7 and 2.6 times the measured."}, "caution": "Some of these results are doubtful; see the notes after them.", "values": {"plasma_frequency_eV": null, "rms_fermi_velocity_1e5_m_per_s": null, "resistivity_times_mean_free_path_1e-16_ohm_m2": null}, "structure": {"origin_choice": 2, "cell": {"a": 5.706, "c": 4.421}, "sites": [["Au", "4d", 0, 0, 0], ["Se", "2c", 0.25, 0.25, 0.343]], "relaxed_in": "r²SCAN+rVV10", "starting_structure": "a calculated one from the Open Quantum Materials Database"}, "ground_state": {"method": "r²SCAN+rVV10", "program": "dft", "energy_above_hull_meV_per_atom": 106, "magnetic_order": "none"}, "notes_on_the_results": {"notes": ["BoltzTraP2 interpolated the bands from 8016 irreducible k-points. The sums over the Fermi surface are at 300 K, without spin–orbit coupling. The plasma frequency is Drude's, unscreened. All electrons are taken to have one mean free path λ, which isn't calculated. Correlations that make electrons heavier are left out. The figures below failed a check, so they are only a guide, and aren't given as values.", "The plasma frequency is 0.21 eV in the ab plane and 0.07 along c, with a root mean square of 0.18. The root-mean-square velocity is 3.33 × 10⁵ m/s. On their own k-mesh, these sums have 0.003 states per eV and atom at the Fermi level.", "The resistivity times λ is 4500 × 10⁻¹⁶ Ω m² in the ab plane and 19000 along c, with a harmonic mean of 6100. A product of over 999 isn't given as a value, since it is only rough, and the k-mesh's noise can make it far too low.", "With under 0.02 states per eV and atom at the Fermi level the sums are unsure, since the k-meshes may miss or misjudge such small pockets of carriers. The valence and conduction bands overlap by next to nothing, if at all, so the number of carriers depends strongly on the temperature.", "A plasma frequency under 0.2 eV may be mostly the k-mesh's noise.", "The remaining notes are on the crystal's structure and ground state.", "The crystal's relaxation began in space group P2_1/m with 6 atoms in the primitive cell, and ended within 0.03 Å of the higher symmetry of space group P4/nmm.", "The ground state's bands, in r²SCAN+rVV10, touch or overlap only slightly, and that functional can close a real gap."]}, "run_times": {"this_property": ["r²SCAN+rVV10 single point with band energies, 15 runs (6 atoms, 300 k-points): from 7 s (bands at 148 k-points) to 21 s (bands at 1,336 k-points) on 16 vCPUs (AMD EPYC), summing to 3.8 min.", "BoltzTraP2, band interpolation and Boltzmann transport, 4 runs (6 atoms, 3 bands): from 3 s (148 irreducible k-points) to 58 s (2,865 irreducible k-points) on 4 vCPUs (AMD EPYC), summing to 73 s.", "BoltzTraP2, band interpolation and Boltzmann transport (6 atoms, 3 bands, 8,016 irreducible k-points): 2.1 min on 32 vCPUs (AMD EPYC).", "Together these used 2.2 vCPU-hours."]}}